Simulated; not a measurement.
{"formula": "Ag14AuGa", "space_group": "Amm2", "property": "electric field gradients and quadrupole couplings", "method": {"name": "r²SCAN", "program": "dft", "known_error": "These runs use's own PAW data, which differ from the ground state's."}, "notes": ["The gradients are for atoms at rest. Vzz is the tensor's principal value of largest size. A coupling is the size of eQVzz/h, for the isotope's tabulated quadrupole moment Q (Stone, IAEA, INDC(NDS)-0833, 2021). A site's number counts its element's sites in the structure's order.", "Spin–orbit coupling is left out, which can move the gradients at and beside Au. In our tests it moved some heavy elements' by next to nothing, and Bi's in Bi₂Se₃ by over half."], "caution": "Some of these results are doubtful; see the notes after them.", "values": {"sites": {"Ag1": {"Vzz_1e21_V_per_m2": null}, "Ag2": {"Vzz_1e21_V_per_m2": -0.61, "asymmetry": 0.27}, "Ag3": {"Vzz_1e21_V_per_m2": -1.28, "asymmetry": 0.05}, "Ag4": {"Vzz_1e21_V_per_m2": null}, "Ag5": {"Vzz_1e21_V_per_m2": null}, "Ag6": {"Vzz_1e21_V_per_m2": -3.03, "asymmetry": 0.18}, "Ag7": {"Vzz_1e21_V_per_m2": -1.53, "asymmetry": 0.39}, "Au": {"Vzz_1e21_V_per_m2": -4.84, "asymmetry": 0.98, "isotope": "197Au", "quadrupole_coupling_size_MHz": 64.1, "highest_NQR_line_MHz": 36.8}, "Ga": {"Vzz_1e21_V_per_m2": null}}}, "structure": {"cell": {"a": 9.485, "b": 5.759, "c": 10.081}, "sites": [["Ag", "2a", 0, 0, 0.0007], ["Ag", "2a", 0, 0, 0.5], ["Ag", "4c", 0.2477, 0, 0.6657], ["Ag", "4c", 0.2509, 0, 0.1666], ["Ag", "4d", 0, 0.2492, 0.251], ["Ag", "4e", 0.5, 0.2499, 0.5809], ["Ag", "8f", 0.2513, 0.2488, 0.4158], ["Au", "2b", 0.5, 0, 0.8304], ["Ga", "2b", 0.5, 0, 0.3294]], "relaxed_in": "r²SCAN", "starting_structure": "a calculated one from the Alexandria database"}, "ground_state": {"method": "r²SCAN", "program": "dft", "energy_above_hull_meV_per_atom": 16, "magnetic_order": "none"}, "notes_on_the_results": {"notes": ["In 10²¹ V/m², Vzz comes out as −0.38 (asymmetry 0.31) at Ag1, −0.59 (asymmetry 0.71) at Ag4, +0.15 (asymmetry 0.29) at Ag5 and −0.42 (asymmetry 0.55) at Ga. That isn't given as a value, since it changes much with the k-points.", "At Au, a coarser mesh of k-points changes the gradient by 6%.", "By Löwdin's projections in the DFT code, Au's d orbitals hold 9.76 electrons, and dxy + dx²−y² − (dxz + dyz)/2 − dz² is −0.02, with z along the axis of Vzz. These counts move charge from anions to cations, so they compare only between sites with like neighbours, and to about 0.03 electron. A positive imbalance makes Vzz more positive, but uneven p orbitals, which aren't counted, often outweigh it.", "The gradient at Au is less sure than the known error says. Those of linear gold(I) were 11 to 38% too small, and those of square-planar gold(III) up to 1.9 mm/s off, most of all where the measured one is near zero.", "At Ag2, Ag3, Ag6 and Ag7, a coarser mesh of k-points may change the gradient by up to a quarter, or by 0.04 × 10²¹ V/m² where it is small.", "Where the asymmetry is near 1, Vzz's sign and axis say little."]}, "run_times": {"this_property": ["r²SCAN single point with electric field gradients (16 atoms, 847 k-points): 77 s on 16 vCPUs (Intel Xeon).", "r²SCAN single point with electric field gradients on a coarser k-mesh as a check (16 atoms, 400 k-points): 4.3 min on 4 vCPUs (Intel Xeon).", "r²SCAN single point (16 atoms, 864 k-points): 62 s on 16 vCPUs (AMD EPYC).", "Together these used 54 vCPU-minutes."]}}